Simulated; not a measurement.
{"formula": "Ta7Nb", "space_group": "I4/mmm", "property": "plasma frequency and Fermi velocity", "method": {"name": "r²SCAN", "program": "The DFT code and BoltzTraP2 26.3.1", "known_error": "In our tests on 28 metals, its plasma frequencies missed the measured ones by 13% in the median and were mostly too high, most of all in the magnets Fe and FeSn, at 1.7 and 2.6 times the measured."}, "notes": ["BoltzTraP2 interpolated the bands from 2326 irreducible k-points. The sums over the Fermi surface are at 300 K, without spin–orbit coupling. The plasma frequency is Drude's, unscreened. All electrons are taken to have one mean free path λ, which isn't calculated. Correlations that make electrons heavier are left out."], "values": {"plasma_frequency_eV": 7.74, "rms_fermi_velocity_1e5_m_per_s": 5.77, "resistivity_times_mean_free_path_1e-16_ohm_m2": 4.95, "lowest_plasma_frequency_eV": 7.26, "highest_plasma_frequency_eV": 7.97, "resistivity_times_mean_free_path_along_best_axis_1e-16_ohm_m2": 4.61, "resistivity_times_mean_free_path_along_worst_axis_1e-16_ohm_m2": 5.83}, "structure": {"cell": {"a": 4.674, "c": 13.217}, "sites": [["Ta", "2a", 0, 0, 0], ["Ta", "4e", 0, 0, 0.2485], ["Ta", "8g", 0, 0.5, 0.1247], ["Nb", "2b", 0, 0, 0.5]], "relaxed_in": "r²SCAN", "starting_structure": "a calculated one from the Alexandria database"}, "ground_state": {"method": "r²SCAN", "program": "dft", "energy_above_hull_meV_per_atom": 9, "magnetic_order": "none"}, "notes_on_the_results": {"notes": ["The plasma frequency is 7.97 eV in the ab plane and 7.26 along c, with a root mean square of 7.74. On their own k-mesh, these sums have 1.24 states per eV and atom at the Fermi level.", "The resistivity times λ is 4.61 × 10⁻¹⁶ Ω m² in the ab plane and 5.83 along c, with a harmonic mean of 4.95."]}, "run_times": {"this_property": ["r²SCAN single point with band energies, 2 runs (8 atoms, 288 k-points): 13 s (bands at 60 k-points) and 19 s (bands at 153 k-points) on 4 vCPUs (AMD EPYC).", "r²SCAN single point with band energies, 8 runs (8 atoms, 288 k-points): from 10 s (bands at 338 k-points) to 18 s (bands at 1,163 k-points) on 16 vCPUs (AMD EPYC), summing to 1.7 min.", "BoltzTraP2, band interpolation and Boltzmann transport, 5 runs (8 atoms, 10 bands): from 9 s (60 irreducible k-points) to 39 s (2,326 irreducible k-points) on 4 vCPUs (AMD EPYC), summing to 82 s.", "Together these used 35 vCPU-minutes."]}}